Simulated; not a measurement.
{"formula": "HfZr3C2S2", "space_group": "P3m1", "property": "orbital make-up of the electronic states", "method": {"name": "r²SCAN, with Löwdin's projections of the states", "program": "our DFT code", "known_error": "In our tests on 61 crystals, our DFT code and VASP agreed within 0.05 eV on a centre and 1 point on a share nine times in ten, but another choice of orbitals often changes a share by 10 to 60% of itself, and typically moves a centre by 0.1 eV, or by 0.3 for an early metal's d and 0.7 for a metal's p."}, "notes": ["Our DFT code projects the states on free atoms' orbitals, made orthogonal by Löwdin's method, and our own script averages over energy, so counts and shares are approximate.", "A shell's centre is the mean energy of the middle 80% of its filled states, over all its element's atoms, and its marks are the means around their 10% and 90% points. Its count includes its share of the bonds, so a formally empty shell has one too.", "Energies are from the Fermi level, and states are counted down to −17 eV. A shell may have gaps between its marks, so its centre is a mean and needn't be a level. Weight in a distant band can pull a mark far out, and the centre too.", "Densities of states are of both spins, and are converged to about 5%, except beside narrow peaks and in dips. Those at the Fermi level are averaged over about 0.1 eV, so beside a steep edge they take in its tail.", "The rest of the states lies in shells that aren't named, such as most elements' outer s, or in no orbital, as between the atoms. Most metals' empty p shells aren't projected on, so their neighbours' counts and shares take in part of that weight.", "These states are calculated without spin–orbit coupling, which would split Hf 5d."], "values": {"filled_shells": {"Hf 5d": {"electrons_per_atom": 2.9, "centre_eV": null, "lower_mark_eV": null, "upper_mark_eV": -0.9}, "Zr 4d": {"electrons_per_atom": 2.9, "centre_eV": -3.68, "lower_mark_eV": null, "upper_mark_eV": -0.8}, "C 2p": {"electrons_per_atom": 3.3, "centre_eV": -3.72, "lower_mark_eV": -5.1, "upper_mark_eV": -2.9}, "S 3p": {"electrons_per_atom": 4.6, "centre_eV": -5.32, "lower_mark_eV": -6.9, "upper_mark_eV": -3.3}}, "states_at_the_fermi_level_per_eV_per_atom": 0.17, "mean_states_per_eV_per_atom_in_ranges_from_the_fermi_level": {"−1.5 to 0 eV": 0.25, "−0.3 to 0 eV": 0.13, "0 to 0.3 eV": 0.25, "0 to 1.5 eV": 0.34}, "shares_at_the_fermi_level_percent": {"Zr 4d": 69, "Hf 5d": 17, "C 2p": 4, "S 3p": 4, "the rest": 4}, "states_at_the_fermi_level_per_eV_per_atom_of_its_element": {"Hf 5d": 0.23, "Zr 4d": 0.31, "C 2p": 0.03, "S 3p": 0.03}}, "structure": {"cell": {"a": 3.415, "c": 12.159}, "sites": [["Hf", "1a", 0, 0, 0], ["Zr", "1a", 0, 0, 0.299], ["Zr", "1b", "1/3", "2/3", 0.5003], ["Zr", "1b", "1/3", "2/3", 0.8008], ["C", "1c", "2/3", "1/3", 0.3993], ["C", "1c", "2/3", "1/3", 0.9046], ["S", "1a", 0, 0, 0.6509], ["S", "1b", "1/3", "2/3", 0.1469]], "relaxed_in": "r²SCAN", "starting_structure": "a calculated one from the Open Quantum Materials Database"}, "ground_state": {"method": "r²SCAN", "program": "our DFT code", "energy_above_hull_meV_per_atom": 0, "magnetic_order": "none"}, "notes_on_the_results": {"notes": ["Part of Hf 5d lies far down, among the s bands, which pull its lower mark down to −10.8 eV, and can pull its centre too, which comes out at −4.28 eV, so neither is given as a value.", "Part of Zr 4d lies far down, among the s bands, which pull its lower mark down to −9.4 eV, so that isn't given as a value.", "Within 1.5 eV of the Fermi level the density of states, per eV and atom and averaged over about 0.1 eV, is highest (0.50) at the upper end of that range. Within 1.5 eV of the Fermi level it is lowest (0.13) at −0.20 eV."]}, "run_times": {"this_property": ["Our DFT code, r²SCAN single point with density of states (8 atoms, 432 k-points, 2,904-point k-mesh for the density of states): 24 s on 16 vCPUs (AMD EPYC)."]}}